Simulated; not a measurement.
{"step": "Pt(CH3)2(CO)2* → Pt(CH3)2(CO)* + CO*", "covered_by": "N(CH3)2*, 6 in the cell, or 3.8 a nm²", "face": "PtSi(011)", "about": "Part of a network of reactions for the thermal atomic layer deposition of PtSi on itself. The slab was cut from the crystal at rev-vdW-DF2's lattice (a = 5.657, b = 3.626, c = 5.967 Å), and is 8.2 Å thick, with its lowest 50% of atoms held and Si outermost. In rev-vdW-DF2 it had the lowest surface energy of 37 endings of 9 low-index faces that aren't polar, each in its smallest cell, at chemical potentials midway between those of the film's equilibria with its two neighbouring solids. In rev-vdW-DF2's tests of this slab with Cl, CO and an adatom, a finer k-mesh than the energies' moved an energy of adsorption by up to 0.02 eV (1.4%), and more held layers by 0.11 eV (9.7%), where the percentages are of those energies' mean size.", "method": "Plane-wave PAW DFT in our DFT code. rev-vdW-DF2 made the structures and vibrations, from starts that learned potentials proposed, and r²SCAN+rVV10, optB88-vdW and RPBE are single points on those structures. optB88-vdW is close kin to rev-vdW-DF2, so their agreement shows little. RPBE has no dispersion, so it binds large fragments too weakly, to the slab and to each other. A star marks what is adsorbed. Energies are electronic, with no zero-point energy unless they say so. PET-MAD ran with D3 dispersion. The slab is Pt48Si48, with its lowest 48 atoms held, in a cell of 1.58 nm² by 27.5 Å, with a dipole correction. Its k-mesh is 2×2 shifted for structures and 2×2 shifted for energies, which are extrapolated from a Gaussian smearing of 0.2 eV. Each energy had a search for lower electronic states. rev-vdW-DF2's also tested for a magnet, and the other methods have spin only where it found one. In a bond or a structure the slab's atoms are marked (s) and the layer's (l), and z is from the slab's highest atom under the layer alone. Atoms count as bonded within 1.22 times the sum of their covalent radii plus 0.1 Å, and hollows of different stacking aren't told apart. Wavenumbers are with the slab held still, so by the reduced mass the stretch of a bond to one of its atoms is too low, by up to about half where that atom is much the lighter. The layer is held still too, so the stretch of a heavy atom's bond to one of its light atoms can be several times too low. The layer's copies are spectators, and whatever the equation names is added to them. Every structure has that same count, which stay whole on the slab but are arranged anew, and its energy is taken against the layer alone, as its own search arranged it, which needn't be the lowest way. What is added can squeeze the spectators into the rest of a small cell, which can cost more than on a wide face at this coverage. Only a metal atom that is added, bare or in a complex, may bond to spectators, and not if one of its ligands is their like. Any other bond to one counts as another species, and so as another step. Whether such a layer would form, or last at a process's temperature, isn't tested here. Each reactant and product is at its lowest found, in a cell of its own with the whole layer. But Pt(CH3)2(CO)2* was sought by landing the free molecule, so a lower form may lie behind a barrier. A path may pass through such a form, and the values still count from the given one.", "the_layer_alone_in_rev-vdW-DF2": {"copies_by_their_bonds": {"N to 1 Si": 6}}, "search": "The learned potential PET-MAD began 18 scans and 40 guesses with the bonds half made, tried tops in 80 further arrangements of the spectators, and refined the lowest. DFT tried 2 of its lowest paths, and a lower one may exist. Moves between sites, of the spectators too, are taken to be faster than the step.", "known_errors": ["Against 15 barriers of small molecules on Ru, Rh, Ir and NiAl, derived from measurements (three are those of functionals that match molecular beams, one of them RPBE), the mean absolute error was 0.41 eV (46% of the mean size) in rev-vdW-DF2, 0.50 (55%) in r²SCAN+rVV10, 0.35 (39%) in optB88-vdW and 0.16 (18%) in RPBE. On average rev-vdW-DF2 put the 7 from the gas 0.56 eV (77%) too low, the 5 splittings on the surface 0.29 eV (31%) too low and the 3 recombinations 0.28 eV (22%) too high. In rev-vdW-DF2, 29 differences between them of over 0.2 eV (0.87 on average) were 58% off, and 86% had the right sign. So rev-vdW-DF2 missed our pass mark (0.2 eV and 25%, with differences under 50% off and 85% right in sign). RPBE met it. Trends between faces are barely tested. No measured case had a halogen, a precursor or a large ligand, or was on Mo or a silicide.", "In all 26 whole reactions that were checked against tabulated enthalpies (of metal halides, carbonyls and RuO₄), all four methods put the way from the gaseous precursor to the film too far uphill, by a mean 1.6 to 1.9 eV a molecule (47% to 57% of the mean size). Their spread doesn't show this error, and how it's shared among the steps is unknown.", "That check is of clean faces. Among spectators only two values were checked, water's binding among O on Ru and CO's barrier to burning among O on Rh (with 0.44 of a layer, against the measured 0.5), and the mean absolute error was 0.18 eV (20% of the mean size) in rev-vdW-DF2, 0.33 (37%) in r²SCAN+rVV10, 0.18 (21%) in optB88-vdW and 0.27 (30%) in RPBE. These are too few for a pass.", "A lower arrangement may exist. A fragment that is no step's reactant has seldom had such a start.", "Of 161 random states and tops on covered faces, a search twice as long from another seed found one lower by over 0.1 eV for 29 (18%), by 1.12 eV at most, and only a higher one for 25. It found one for 1 of the 2 that had none.", "In 14 random cases with no spin in the narrower cells, VASP's r²SCAN+rVV10 gave the saddles' heights over their two ends within 0.008 eV of this program's on average (1.0% of their mean size), and 0.04 eV at worst."], "outcome": "The top is a saddle that was converged on DFT's forces, with a negative curvature along its mode. DFT relaxations from its two sides gave the structures before and after it. Those could stop at 0.05 eV/Å, so either may be a shelf and no true minimum.", "top_above_the_reactants_eV": {"covered": {"rev-vdW-DF2": 0.5, "r²SCAN+rVV10": 0.48, "optB88-vdW": 0.42, "RPBE": 0.51, "range": "0.09 eV, 19% of their mean size (0.08 eV without RPBE)"}, "clean": {"rev-vdW-DF2": 0.52, "r²SCAN+rVV10": 0.4, "optB88-vdW": 0.61, "RPBE": 0.62}}, "top_above_the_free_molecule_eV": {"covered": {"rev-vdW-DF2": -0.23, "r²SCAN+rVV10": -0.72, "optB88-vdW": -0.45, "RPBE": 1.97, "range": "2.69 eV, 319% of their mean size (0.49 eV without RPBE)", "signs": "differ, but only by RPBE's"}, "clean": {"rev-vdW-DF2": -0.83, "r²SCAN+rVV10": -1.23, "optB88-vdW": -0.83, "RPBE": 0.42}}, "rise_of_the_top_from_the_clean_face_eV": {"rev-vdW-DF2": 0.59, "r²SCAN+rVV10": 0.52, "optB88-vdW": 0.37, "RPBE": 1.55, "range": "1.18 eV, 156% of their mean size (0.22 eV without RPBE)", "signs": "agree"}, "entrance": "PET-MAD pressed the molecule through the layer onto the slab and lifted it off in several ways, and DFT relaxed only the highest point of the lowest one or two, with the height of its centre held and springs that keep its bonds from stretching far, which can raise it. A point whose layer then moved by over 0.8 Å is passed over, so the easiest way in may be lower. It lay 4.5 Å from the slab, and at 0.02 eV against the free molecule in rev-vdW-DF2. So no clear barrier over the gas was seen, but the potential may hide one further in. The layer moved by up to 0.6 Å in that relaxation, so a point further in may lie higher.", "rates": {"about": "By transition-state theory, at kT/h over the highest in free energy of the top and the two sides, with no tunnelling, diffusion or count of equivalent paths. Where two fragments meet, a constant is per site, and is to be multiplied by both coverages. The adsorbate's atoms vibrate harmonically on a rigid slab, with imaginary modes and those under 50 cm⁻¹ raised to that, which understates the entropy of what is loosely bound. They leave out the layer's own vibrations and the entropy of its arrangements. The products apart have no energy here, so no rise to them is counted.", "°C": [200, 300, 400], "forward": {"rev-vdW-DF2_zero_point_change_to_the_top_eV": -0.06, "rev-vdW-DF2_prefactor_over_the_top_at_300_°C_per_s": "3.3e+13", "log10_rate_constant_per_s": {"rev-vdW-DF2": [8.7, 9.6, 10.2], "r²SCAN+rVV10": [8.9, 9.8, 10.4], "optB88-vdW": [9.5, 10.3, 10.8], "RPBE": [8.6, 9.5, 10.2], "range": [0.9, 0.8, 0.6], "range_without_RPBE": [0.8, 0.7, 0.6]}}, "from_the_gas": {"about": "Of an ideal gas that is trapped at every collision, and then either leaves or takes this step, on 15 sites a nm². It assumes a free way to where the path begins, which may be a ready hole in the layer, so the real chance may be orders of magnitude lower.", "collisions_per_site_and_s_at_10_Pa": [4800.0, 4400.0, 4000.0], "log10_chance_per_collision_if_the_way_in_is_free": {"rev-vdW-DF2": [-3.6, -3.9, -4.1], "r²SCAN+rVV10": [0.0, -0.2, -0.6], "optB88-vdW": [-1.3, -2.0, -2.5], "RPBE": [-27.1, -23.3, -20.6], "range": [27.1, 23.1, 20.0], "range_without_RPBE": [3.6, 3.7, 3.5]}}}, "in_rev-vdW-DF2": {"apart": {"Pt(CH3)2(CO)2*": "Pt to 1 Pt and 1 Si; C to 1 Si"}, "along_the_path": {"before": {"eV_against_the_top_on_the_structures_mesh": -0.13, "parting_Pt1–C12_Å": 2.25, "bonded": "Pt to 1 Si; C to 1 Si"}, "top": {"eV_against_the_top_on_the_structures_mesh": 0.0, "parting_Pt1–C12_Å": 3.02, "bonded": "Pt to 1 Si; C to 1 Si"}, "after": {"eV_against_the_top_on_the_structures_mesh": -0.03, "parting_Pt1–C12_Å": 3.5, "bonded": "Pt to 1 Si; C to 1 Si"}}, "at_the_top": {"bonds_to_the_slab_Å": {"Pt1–Si(s)": [2.39], "C12–Si(s)": [1.89]}, "own_bonds_Å": {"Pt1–C2": 2.15, "Pt1–C6": 2.08, "Pt1–C10": 1.9, "C10–O11": 1.16, "C12–O13": 1.16}, "bader_charge_e": -1.01, "bader_charges_e": {"Pt1": 0.1, "C2": -0.15, "C6": -0.19, "C10": 0.98, "O11": -1.14, "C12": 0.56, "O13": -1.07}, "work_function_eV": {"the_layer_alone": 3.67, "with_it": 4.2}, "wavenumbers_cm-1": "71i 46 53 69 78 99 105 110 132 140 168 191 224 280 312 318 445 458 480 512 578 717 779 797 839 1153 1205 1391 1401 1412 1418 1879 1984 2898 2936 2967 2995 3018 3039", "to_the_nearest_spectators_Å": ["H8–H(l) 2.25", "C10–H(l) 2.45", "C6–H(l) 2.61"], "structure_Å": "Pt1 0.00 0.00 2.45; C2 -0.09 -0.61 4.51; H3 -0.29 0.29 5.11; H4 -0.91 -1.33 4.63; H5 0.85 -1.07 4.86; C6 -2.06 -0.18 2.57; H7 -2.33 -1.24 2.75; H8 -2.62 0.16 1.69; H9 -2.40 0.39 3.45; C10 1.86 0.22 2.74; O11 2.93 0.36 3.15; C12 -0.39 -2.87 1.58; O13 0.03 -3.37 2.54; Si(s) -0.02 0.44 0.10; Si(s) -1.20 -2.84 -0.13; H(l) -3.34 2.26 2.00; H(l) 2.37 -1.81 1.46; H(l) -4.60 -0.32 3.18"}}, "notes": ["In RPBE the reactant lies above the free molecule at this structure, so barriers and rates from that state mean little there."], "doubts": ["Some of these results are doubtful; see the notes after them."], "notes_on_the_results": {"doubts": ["On PET-MAD 23 of 112 starts of Pt(CH3)2(CO)2* on the clean face broke up, so it may split as it lands. Its state is only the lowest that stayed whole."]}, "run_times": ["a search for a fragment's layers with the learned potential PET-MAD (204 atoms): 10,237 s on 16 vCPUs (AMD EPYC).", "anneals by molecular dynamics, and relaxations with a learned potential, and not DFT (150 atoms): 107 s on one shared H100.", "relaxations with a learned potential, and not DFT (150 atoms): 2 s on one shared H100.", "rev-vdW-DF2 relaxation of a slab in our DFT code, 4 runs (150 atoms): 152 to 258 s each on 16 vCPUs (AMD EPYC).", "rev-vdW-DF2 single point on a slab in our DFT code, with a search for lower electronic states, 4 runs (150 to 163 atoms): 87 to 1,002 s each on 16 vCPUs (AMD EPYC, Intel Xeon).", "a search for a fragment's poses with the learned potential PET-MAD (109 atoms): 2,418 s on 16 vCPUs (Intel Xeon).", "a search for a step's saddles with the learned potential PET-MAD, 2 runs (109 to 163 atoms): 2,084 to 3,319 s each on 16 vCPUs (AMD EPYC, Intel Xeon).", "a search for a fragment's poses among spectators with the learned potential PET-MAD (163 atoms): 1,930 s on 16 vCPUs (AMD EPYC).", "rev-vdW-DF2 search for a saddle and its ends in our DFT code, with the learned potential PET-MAD choosing the steps (163 atoms): 1,071 s on 16 vCPUs (AMD EPYC).", "r²SCAN+rVV10 single point on a slab in our DFT code, with a search for lower electronic states, 2 runs (150 to 163 atoms): 227 to 785 s each on 16 vCPUs (AMD EPYC, Intel Xeon).", "optB88-vdW single point on a slab in our DFT code, with a search for lower electronic states, 2 runs (150 to 163 atoms): 55 to 71 s each on 16 vCPUs (AMD EPYC, Intel Xeon).", "RPBE single point on a slab in our DFT code, with a search for lower electronic states, 2 runs (150 to 163 atoms): 119 to 121 s each on 16 vCPUs (Intel Xeon).", "rev-vdW-DF2 force constants of an adsorbate by finite differences in our DFT code, 3 runs (163 atoms): 649 to 2,032 s each on 16 vCPUs (AMD EPYC, Intel Xeon)."]}